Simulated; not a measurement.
{"formula": "Ge4SeS3", "space_group": "P-1", "property": "a dopant's or impurity's charge states, levels and formation energy", "of": {"defect": "Ce on Ge's site", "site": ["Ge", "2i", 0.3783, 0.2491, 0.8775]}, "series": ["Guests on Ge's site in Ge4SeS3 (P-1)", "Ce on Ge's site in different crystals"], "results": {"r²SCAN+rVV10": {"method": {"name": "r²SCAN+rVV10 supercell at one k-point, searched from several starting structures in PBEsol, corrected for its size, and set against HSE06's band edges, with the energies of the states that are stable or nearly so from a larger supercell of 144 atoms at four k-points", "program": "VASP 6.6.1 for the supercells and the alignment of the band edges, and our DFT code for the host's permittivities, gap in HSE06 and competing phases, with our own scripts for the search, the relaxations and the size correction", "known_error": "Levels of a 4f shell weren't checked against measurement. In r²SCAN, Eu's lay 1.1 and 2.9 eV nearer the valence band, in two crystals, than an empirical model of spectra puts them. Formation energies were checked only for 8 interstitial 3d metals in Si, and were 0.43 eV (16%) from measured ones on average, and mostly too low.", "formation_energies": "They are VASP's, all lowered by 0.04 eV, which is our DFT code's difference from it on single points at a charge of +1, each with its own elements. That is because VASP's PAW files here are lighter."}, "values": {"host_band_gap_in_HSE06_eV": 1.62, "stable_charges": [1, 0], "further_charges_may_be_stable": true, "transition_levels": [{"charges": "+1/0", "above_valence_band_eV": null, "below_conduction_band_eV": null}], "formation_energy_with_fermi_level_at_valence_band_top_eV": {"+2": -4.8, "+1": -5.0, "0": null}, "formation_energy_with_fermi_level_in_mid_gap_eV": -4.19, "growth_for_these_energies": {"chemical_potentials_from_elements_at_0_K_eV": {"Ce": 0.0, "Ge": 0.0}}, "unpaired_electrons": {"+1": 1}}, "bader_charges": {"method": "Bader's partition of r²SCAN+rVV10's density in our DFT code, on VASP's structures and spins, in units of e. They are usually much smaller than formal charges.", "by_the_cell's_charge": {"+1": {"guest": 1.84, "atom_that_it_replaces": 0.86, "nearest_neighbours": [{"element": "Ge", "count": 2, "mean_charge": 0.75, "in_the_perfect_crystal": 0.83}, {"element": "S", "count": 7, "mean_charge": -0.93, "in_the_perfect_crystal": -0.86}]}}}, "second_code": {"method": "Our DFT code repeated the stable states in r²SCAN+rVV10 as single points on VASP's structures and spins, with its own PAW files and its own energies of the elements. It then searched each for a lower electronic state, with the spin free and the atoms held. The structures, the band edges, any change in a larger supercell and any hydrogen-like estimate are taken from the first calculation, so those aren't checked.", "formation_energy_from_the_elements_in_mid_gap": {"VASP_eV": -4.15, "dft_eV": -4.19, "difference_as_percent": -1.0}, "search_by_charge": {"+1": "It found no state more than 0.05 eV lower."}}}, "HSE06": {"method": {"name": "HSE06 supercell at one k-point, with the atoms relaxed from where r²SCAN+rVV10 left them after a search in PBEsol, and corrected for its size, with r²SCAN+rVV10's changes of energy in a larger supercell of 144 atoms at four k-points", "program": "Our DFT code, after the semilocal runs in VASP 6.6.1, with our own scripts for the search, the relaxations and the size correction", "known_error": "Levels of a 4f shell weren't checked against measurement. In r²SCAN, Eu's lay 1.1 and 2.9 eV nearer the valence band, in two crystals, than an empirical model of spectra puts them."}, "values": {"host_band_gap_eV": 1.64, "stable_charges": [1, 0], "further_charges_may_be_stable": true, "transition_levels": [{"charges": "+1/0", "above_valence_band_eV": null, "below_conduction_band_eV": null}]}}, "DD-RSH-CAM": {"method": {"name": "DD-RSH-CAM supercell at one k-point, with the atoms relaxed from where r²SCAN+rVV10 left them after a search in PBEsol, and corrected for its size, with r²SCAN+rVV10's changes of energy in a larger supercell of 144 atoms at four k-points", "program": "Our DFT code, after the semilocal runs in VASP 6.6.1, with our own scripts for the search, the relaxations and the size correction", "known_error": "Levels of a 4f shell weren't checked against measurement. In r²SCAN, Eu's lay 1.1 and 2.9 eV nearer the valence band, in two crystals, than an empirical model of spectra puts them."}, "values": {"host_band_gap_eV": 1.57, "stable_charges": [1, 0], "further_charges_may_be_stable": true, "transition_levels": [{"charges": "+1/0", "above_valence_band_eV": null, "below_conduction_band_eV": null}]}}}, "formation_energy_from_the_elements_in_mid_gap": {"about": "The guest comes from its element at 0 K, and any atom that it replaces returns to its own, so no compound limits their chemical potentials. The Fermi level is in the middle of HSE06's gap, and each method has its own lowest charge there. The elements have r²SCAN's structures and magnetic orders in each method, but for weak moments and moves worth under 0.05 eV, and any change that r²SCAN found in a larger supercell is added in each. Unless it's noted otherwise, the r²SCAN and rev-vdW-DF2 values are VASP's, shifted by our DFT code's difference from it on single points in r²SCAN. The HSE06 value comes from the same code and supercells as its levels, with no dispersion forces. The rev-vdW-DF2 value comes from single points in VASP on r²SCAN's structures and spins, at each charge within 0.5 eV of the lowest in r²SCAN. HSE06's and rev-vdW-DF2's formation energies haven't been checked against measurements.", "r²SCAN+rVV10": {"program": "VASP, shifted towards our DFT code", "charge": 1, "energy_eV": -4.19}, "HSE06": {"no_value": "It isn't settled in this method."}, "rev-vdW-DF2": {"program": "VASP, shifted towards our DFT code", "charge": 1, "energy_eV": -3.2}, "agreement": {"on_the_sign": "they agree", "spread_eV": 0.99, "spread_as_percent_of_the_mean_size": 27}}, "explaining_quantities": {"about": "These are for the first supercell, and the charges that came out stable, except those whose energy is only an estimate. Each functional relaxes from the last one's structure, and stops once it's predicted to gain under 8 meV more (16 in r²SCAN, after its first step), so distances may be a few hundredths of an Å off its own minimum, or still the last one's. One k-point can split bonds that should be equal, by as much as 6% for a soft centre in a narrow gap, and so a splitting of that size doesn't show a real distortion. A guest's move off its site may be false too. Orbitals are Kohn–Sham ones at the supercell's one k-point, which misses the band edges, and count from that functional's own valence-band top with no correction for the cell's charge, so they aren't transition levels. The nearest atoms needn't all be bonded.", "host_band_edges_on_r²SCAN+rVV10's_structure_with_the_mean_potentials_aligned": {"r²SCAN+rVV10": {"valence_band_top_eV": 0.0, "conduction_band_bottom_eV": 1.24}, "HSE06": {"valence_band_top_eV": -0.19, "conduction_band_bottom_eV": 1.43}}, "host_static_permittivity_in_r²SCAN_principal_values": [16.8, 17.2, 20.9], "r²SCAN+rVV10": {"moments_and_shares": "within VASP's atomic spheres", "nearest_atoms_of_the_replaced_atom_Å": {"S": [2.44, 2.44, 2.45]}, "by_charge": {"+1": {"nearest_atoms_Å": {"S": [2.87, 2.9, 2.9, 3.03, 3.04, 3.11, 3.37], "Ge": [3.12, 3.14]}, "guest_off_its_site_Å": 0.57, "largest_move_of_a_host_atom_Å": 0.2, "the_cell's_moment_μB": 1, "moment_on_the_guest_μB": 0.98, "highest_filled_orbital": {"percent_on_the_guest": 98}, "lowest_empty_orbital": {"percent_on_the_guest": 95}}}}, "HSE06": {"moments_and_shares": "Hirshfeld's and Voronoi's, in our DFT code", "nearest_atoms_of_the_replaced_atom_Å": {"S": [2.43, 2.44, 2.44]}, "by_charge": {"+1": {"is_settled": false, "nearest_atoms_Å": {"S": [2.82, 2.88, 2.89, 3.01, 3.03, 3.14, 3.4], "Ge": [3.14, 3.15]}, "guest_off_its_site_Å": 0.58, "largest_move_of_a_host_atom_Å": 0.19, "the_cell's_moment_μB": 1, "moment_on_the_guest_μB": 1.01, "highest_filled_orbital": {"eV": -0.27, "percent_on_the_guest": 0}, "lowest_empty_orbital": {"eV": 1.7, "percent_on_the_guest": 2}}}}, "DD-RSH-CAM": {"moments_and_shares": "Hirshfeld's and Voronoi's, in our DFT code", "nearest_atoms_of_the_replaced_atom_Å": {"S": [2.44, 2.44, 2.45]}, "by_charge": {"+1": {"is_settled": false, "nearest_atoms_Å": {"S": [2.83, 2.88, 2.89, 3.02, 3.03, 3.12, 3.41], "Ge": [3.14, 3.15]}, "guest_off_its_site_Å": 0.56, "largest_move_of_a_host_atom_Å": 0.2, "the_cell's_moment_μB": 1, "moment_on_the_guest_μB": 1.01, "highest_filled_orbital": {"eV": -0.26, "percent_on_the_guest": 0}, "lowest_empty_orbital": {"eV": 1.65, "percent_on_the_guest": 2}}}}}, "structure": {"host": {"relaxed_in": "r²SCAN+rVV10", "relaxed_by": "our DFT code", "cell": {"a": 5.773, "b": 5.773, "c": 11.269, "alpha": 101.96, "beta": 101.63, "gamma": 101.46}, "sites": [["Ge", "2i", 0.1141, 0.2519, 0.1172], ["Ge", "2i", 0.2436, 0.6238, 0.6297], ["Ge", "2i", 0.2426, 0.8629, 0.371], ["Ge", "2i", 0.3783, 0.2491, 0.8775], ["Se", "2i", 0.299, 0.2985, 0.3499], ["S", "2i", 0.1939, 0.2135, 0.657], ["S", "2i", 0.2077, 0.6946, 0.1495], ["S", "2i", 0.2966, 0.8087, 0.8512]], "starting_structure": "an ordered model of a disordered alloy, made by putting other elements into a structure from the Materials Project or the Crystallography Open Database and relaxing it with the learned potential PET-OMat"}, "defect_in_r²SCAN+rVV10": {"supercell_vectors_Å": [[2.353, -11.303, 0.0], [-11.546, -0.059, -0.001], [-3.515, 2.827, -10.665]], "the_16_nearest_atoms_from_the_guest_by_charge_Å": {"+1": [["S", -0.14, 0.13, -2.86], ["S", 0.42, -2.8, -0.59], ["S", 2.83, 0.25, -0.6], ["S", -2.94, 0.11, -0.74], ["S", -0.65, 2.89, -0.71], ["S", 1.55, -1.27, 2.39], ["Ge", -1.81, -1.03, 2.32], ["Ge", 0.67, 1.96, 2.37], ["S", -1.75, 1.43, 2.5], ["Ge", -1.93, -3.19, -0.33], ["Ge", 2.75, 2.63, -0.34], ["Ge", -3.05, 2.54, -0.38], ["Ge", -0.26, 2.5, -3.14], ["Ge", -2.5, -0.26, -3.15], ["Ge", 3.22, -0.15, -2.95], ["Ge", 0.84, -3.12, -2.95]]}}}, "notes": {"on all the methods": ["Charges from +2 to −4 were calculated, in a supercell of 64 atoms whose images lie 11.5 Å apart. There, at one mean-value k-point, away from Γ, VASP relaxed 111 defect structures with PBEsol, and then, with r²SCAN+rVV10, the best at each charge that the defect held. A relaxation stops, often at its first step in the second functional, once it is predicted to gain under 4 meV more in the first or 8 meV in the second (16 after its first step), and that gain is counted. One that runs out of steps may have up to 50 meV left. The size correction (after Kumagai and Oba) uses a static permittivity of 17 to 21 by axis. Of the structures in PBEsol, 20 began from random distortions on the reported site, at charges of +2, +1 and 0. Where PBEsol left other forms near the best there, the lowest few were relaxed in r²SCAN+rVV10 too. That stage found no clearly lower state that is counted. Each of three sites of Ge had its own search through the charges. The numbers here are for the site Ge4, on which the defect costs least in PBEsol at a charge of +2. Of the four sites that Ge has, only three were calculated.", "The levels on the other sites are only for information, and are from r²SCAN+rVV10's energies in the first supercell, counted from HSE06's valence-band top. On Ge1 it costs 0.03 eV more in mid-gap, and has (+1/0) at 1.54 eV. On Ge3 it costs 0.09 eV more in mid-gap, and has (+1/0) at 1.51 eV.", "Only the nearest neighbours are listed, so longer bonds may be left out.", "An element's sites are numbered in the order in which the structure lists them.", "Every value leaves out spin–orbit coupling, which in r²SCAN+rVV10 hardly changes the host's gap.", "The host was relaxed with its symmetry kept. On a coarser k-mesh that both codes took, VASP's gap with the supercell's PAW files differs from our DFT code's in HSE06 by +0.005 eV (+0.3%), and in DD-RSH-CAM by +0.045 eV (+2.9%). The conduction-band bottom is set by our DFT code's gap, so depths below it from VASP's cells would change by as much against VASP's own.", "DD-RSH-CAM's share of exact exchange comes from the electronic permittivity in r²SCAN, and wasn't made self-consistent. Fitted to the screening in the random-phase approximation on r²SCAN's bands, its inverse range is 1.26 Å⁻¹.", "The search can still miss a lower structure. In 91 settled defects of a random sample, twelve further random starting structures at each charge that they held lowered the least energy at some Fermi level by over 0.1 eV in 11, in r²SCAN's first supercell. The median of those falls was 0.4 eV (17% of the gap), and the largest 1.9 eV. Counting unstable charges too, 27 of 424 states fell by over 0.1 eV. This record's values include no such further random structures.", "To scale any error here, 0.1 eV is 6.2% of this crystal's gap in HSE06. The tests and other runs of ours that the methods' notes cite mostly used earlier builds of the programs."], "on r²SCAN+rVV10": ["Aligned by the mean electrostatic potential, HSE06's valence-band top lies 0.19 eV below r²SCAN+rVV10's, and its conduction-band bottom 0.19 eV above r²SCAN+rVV10's, whose gap is 1.24 eV with the supercell's settings. Unless it is said below, a deep level stays put while those edges move, so its depth changes by that edge's shift.", "With r²SCAN+rVV10, VASP also relaxed the states that are stable or nearly so in a larger supercell, of 144 atoms whose images lie 15.3 Å apart, and corrected them likewise. That changed their energies by −0.02 eV at +2 and 0.00 eV at +1. In that cell they and the perfect crystal were last relaxed with four k-points in place of one, which by itself changed their energies by up to 0.05 eV. The results include those changes, while the structures are the first cell's. Any other charge takes the change of the nearest one that was repeated. Counting from the valence-band top, the first cell alone gave (+1/0) not settled.", "The level (+1/0) isn't given: a further electron may well be held like the one before it, but this method can't show how deeply. It isn't known whether the defect can turn negative.", "At a charge of +1, with one unpaired electron and 95% of the atoms' spin on one Ce, it has 7 S at 2.87 to 3.37 Å and 2 Ge at 3.12 to 3.14 Å, where Ge had 3 S at 2.44 Å, and lies 0.6 Å off the site.", "Where Ce has a partly filled d or f shell, its levels are less sure, since r²SCAN misplaces such a shell. At a charge of −2 a state with two unpaired electrons lay lowest in PBEsol, but had some of its charge in a band. So the one that was kept, with no unpaired electrons, may be an excited state, and that charge more stable than it seems. Spin–orbit coupling is left out, though it is strong in the f shell of Ce.", "These further numbers aren't settled. By r²SCAN+rVV10's own states, at +2, +1, 0 and −2, (+1/0) lies 0.27 eV inside the conduction band.", "These numbers aren't settled, and are only for information. With the Fermi level at the valence-band top, the formation energy came out at −3.41 eV or less at a charge of 0. A bound isn't a run's energy, but that of the next charge with a weakly bound carrier added.", "With the Fermi level at the valence-band top, the formation energy is 0.76 eV at a charge of −2. By these runs that charge is never stable, and in a larger cell the defect may not keep it.", "The supercell's shape and volume were held, and the strain around this Ce reaches its images, so the formation energies may be too high or too low.", "The formation energies count from the elements at 0 K, and not from a real growth, since a compound that limits that is held out so that predictions can be checked on it. So they don't tell how readily the defect forms, and may be below zero."], "on HSE06": ["Our DFT code then relaxed the perfect cell and six of the defect's structures in HSE06, on the same lattice but without dispersion forces. The perfect cell's atoms moved by up to 0.02 Å, which gained 0.02 eV, and the defect's structures were given the same moves beforehand. The valence-band top and the gap of 1.64 eV are HSE06's by our DFT code for the crystal's own cell, whose atoms were relaxed likewise, but on a k-mesh and with its symmetry kept. That widened the gap by 0.02 eV.", "At each structure's end our DFT code searched for a lower electronic state, with the net spin free. The atoms were held in that search, so it can miss a state that is lower only once they have moved. At a charge of +2 it found a state 0.33 eV lower, with a net moment of 0.0 μB, which isn't counted, since a carrier is in a band or a wide orbital there, which gains too much by exchange with itself in so small a cell. At a charge of 0 it found a state 1.08 eV lower, with a net moment of 2.0 μB, which isn't counted, since a carrier is in a band or a wide orbital there, which gains too much by exchange with itself in so small a cell. At a charge of −2 it found a state 1.11 eV lower, with a net moment of 2.0 μB, which isn't counted, since a carrier is in a band or a wide orbital there, which gains too much by exchange with itself in so small a cell.", "With r²SCAN+rVV10, VASP also relaxed the states that are stable or nearly so in a larger supercell, of 144 atoms whose images lie 15.3 Å apart, and corrected them likewise. That changed their energies by −0.02 eV at +2 and 0.00 eV at +1. In that cell they and the perfect crystal were last relaxed with four k-points in place of one, which by itself changed their energies by up to 0.05 eV. HSE06 wasn't run in that cell, and its energies at those charges are given the same changes. Any other charge takes the change of the nearest one that was repeated.", "As the Fermi level rises through the gap, the defect's charge goes from +1 to 0. (+1/0) isn't settled: at a charge of 0, a further electron may well be held like the one before it, but this method can't show by how much. It isn't known whether the defect can turn negative.", "Counting from the valence-band top, the study from r²SCAN+rVV10's energies, in HSE06's gap of 1.62 eV on r²SCAN's structure, has (+1/0) not settled.", "At a charge of +1, with one unpaired electron and 99% of the atoms' spin on one Ce, it has 7 S at 2.82 to 3.40 Å and 2 Ge at 3.14 Å, where Ge had 3 S at 2.43 Å, and lies 0.6 Å off the site.", "The defect's own relaxation in HSE06 gained 0.04 eV at +2, 0.02 eV at +1, 0.03 eV at 0 and 0.08 eV at −2.", "Where Ce has a partly filled d or f shell, its levels are less sure, since its starting structures and spins come from semilocal functionals, and a hybrid too can misplace such a shell. Spin–orbit coupling is left out, though it is strong in the f shell of Ce.", "These further numbers aren't settled. Another state at a charge of 0 isn't counted, since some of the charge is in a band. If it is counted, then by HSE06's own states, at +2, +1, 0 and −2, (+1/0) lies 0.17 eV below the conduction-band bottom. The energy of so spread an electron depends on the cell. At its one k-point, the perfect crystal's lowest empty level lies 0.12 eV above the conduction-band bottom, and the electron gains up to 0.09 eV by exchange with itself."], "on DD-RSH-CAM": ["Our DFT code then relaxed the perfect cell and six of the defect's structures in DD-RSH-CAM, on the same lattice but without dispersion forces. The perfect cell's atoms moved by up to 0.01 Å, which gained 0.01 eV, and the defect's structures were given the same moves beforehand. The valence-band top and the gap of 1.57 eV are DD-RSH-CAM's by our DFT code for the crystal's own cell, whose atoms were relaxed likewise, but on a k-mesh and with its symmetry kept. That widened the gap by 0.01 eV. DD-RSH-CAM's share of exact exchange falls from 100% at short range to 9% at long range, which is the inverse of the crystal's electronic permittivity, and is half way between at 0.4 Å.", "At each structure's end our DFT code searched for a lower electronic state, with the net spin free. The atoms were held in that search, so it can miss a state that is lower only once they have moved. At a charge of +2 it found a state 0.51 eV lower, with a net moment of 0.0 μB, which isn't counted, since a carrier is in a band or a wide orbital there, which gains too much by exchange with itself in so small a cell. At a charge of 0 it found a state 1.77 eV lower, with a net moment of 2.0 μB, which isn't counted, since a carrier is in a band or a wide orbital there, which gains too much by exchange with itself in so small a cell. At a charge of −2 it found a state 1.90 eV lower, with a net moment of 2.0 μB, which isn't counted, since a carrier is in a band or a wide orbital there, which gains too much by exchange with itself in so small a cell.", "With r²SCAN+rVV10, VASP also relaxed the states that are stable or nearly so in a larger supercell, of 144 atoms whose images lie 15.3 Å apart, and corrected them likewise. That changed their energies by −0.02 eV at +2 and 0.00 eV at +1. In that cell they and the perfect crystal were last relaxed with four k-points in place of one, which by itself changed their energies by up to 0.05 eV. DD-RSH-CAM wasn't run in that cell, and its energies at those charges are given the same changes. Any other charge takes the change of the nearest one that was repeated.", "As the Fermi level rises through the gap, the defect's charge goes from +1 to 0. (+1/0) isn't settled: at a charge of 0, a further electron may well be held like the one before it, but this method can't show by how much. It isn't known whether the defect can turn negative.", "Counting from the valence-band top, the study from r²SCAN+rVV10's energies, in HSE06's gap of 1.6 eV, has (+1/0) not settled.", "At a charge of +1, with one unpaired electron and 98% of the atoms' spin on one Ce, it has 7 S at 2.83 to 3.41 Å and 2 Ge at 3.15 Å, where Ge had 3 S at 2.44 Å, and lies 0.6 Å off the site.", "The defect's own relaxation in DD-RSH-CAM gained 0.08 eV at +2, 0.02 eV at +1, 0.08 eV at 0 and 0.08 eV at −2.", "Where Ce has a partly filled d or f shell, its levels are less sure, since its starting structures and spins come from semilocal functionals, and a hybrid too can misplace such a shell. Spin–orbit coupling is left out, though it is strong in the f shell of Ce.", "These further numbers aren't settled. States at a charge of 0 and −2 aren't counted, since some of the charge is in a band. If they are counted, then by DD-RSH-CAM's own states, at +2, +1, 0 and −2, (+1/0) lies 0.19 eV below the conduction-band bottom, and (0/−2) lies 0.02 eV below the conduction-band bottom. The energy of so spread an electron depends on the cell. At its one k-point, the perfect crystal's lowest empty level lies 0.13 eV above the conduction-band bottom, and the electron gains up to 0.15 eV by exchange with itself."]}, "run_times": ["HSE06 single point, with a search for lower states, in our DFT code (64 atoms): 176 s on 8 vCPUs (AMD EPYC).", "HSE06 relaxation, with a search for lower states, in our DFT code, 7 runs (64 atoms): 109 to 4,008 s each on 8 vCPUs (AMD EPYC, Intel Xeon).", "HSE06 band edges of the host in our DFT code, 2 runs (16 atoms): 18 to 26 s each on 16 vCPUs (AMD EPYC).", "HSE06 relaxation of the host's own cell in our DFT code (16 atoms): 64 s on 8 vCPUs (Intel Xeon).", "DD-RSH-CAM single point, with a search for lower states, in our DFT code (64 atoms): 337 s on 8 vCPUs (AMD EPYC).", "DD-RSH-CAM relaxation, with a search for lower states, in our DFT code, 7 runs (64 atoms): 144 to 7,735 s each on 8 vCPUs (AMD EPYC, Intel Xeon).", "DD-RSH-CAM band edges of the host in our DFT code, 2 runs (16 atoms): 22 to 32 s each on 16 vCPUs (AMD EPYC).", "DD-RSH-CAM relaxation of the host's own cell in our DFT code (16 atoms): 215 s on 8 vCPUs (Intel Xeon).", "HSE06 single point of a reference in our DFT code, 2 runs (1 to 2 atoms): 15 to 16 s each on 8 vCPUs (AMD EPYC).", "r²SCAN+rVV10 single point, with a search for lower states, in our DFT code, 2 runs (64 atoms): 96 to 203 s each on 8 vCPUs (AMD EPYC).", "r²SCAN+rVV10 single point of a reference in our DFT code, 2 runs (1 to 2 atoms): 3 to 4 s each on 8 vCPUs (AMD EPYC)."]}